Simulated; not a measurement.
{"formula": "K2TiF6", "space_group": "Fm-3m", "property": "refractive index and optical absorption", "method": {"name": "r²SCAN by independent particles, moved to HSE06's gap, without excitons, local fields, phonons or spin–orbit coupling", "program": "our DFT code", "known_error": "In our tests on 54 crystals with direct gaps over 1.2 eV, it missed the refractive index measured below the gap by 3% on average, while Abbe numbers were about a quarter too high, and absorption near the edge was often only half the measured."}, "notes": ["The onsets share the error of HSE06's gap. We have no test on such crystals, and in our tests on other compounds of early transition metals HSE06 was usually wider than the measured gap, mostly an edge of absorption, by 0.4 to 1.0 eV.", "The remaining notes are on the crystal's structure and ground state.", "The gap of a halide in r²SCAN is typically 25 to 35% too narrow, by our tests."], "values": {"refractive_index_at_long_wavelengths": 1.49, "electronic_permittivity": 2.21, "refractive_index_at_589_nm": 1.5, "abbe_number": 59, "onset_of_direct_absorption_at_1_per_μm_eV": 7.38, "onset_above_band_gap_eV": 0.09, "onset_of_direct_absorption_at_10_per_μm_eV": 7.57, "direct_absorption_at_589_nm_per_μm": 0, "efficiency_of_an_ideal_solar_cell_0.5_μm_thick_by_direct_absorption_percent": 0.0}, "measured": ["Measured on K2TiF6 (P-3m1): refractive index 1.475 (at 589 nm)."], "structure": {"cell": {"a": 8.245}, "sites": [["K", "8c", 0.25, 0.25, 0.25], ["Ti", "4a", 0, 0, 0], ["F", "24e", 0.2265, 0, 0]], "relaxed_in": "r²SCAN", "starting_structure": "a calculated one from the Materials Cloud three-dimensional crystals database, as copied in the data set Massive Atomic Diversity"}, "ground_state": {"method": "r²SCAN", "program": "our DFT code", "energy_above_hull_meV_per_atom": 30, "magnetic_order": "none"}, "repeats": [{"of": "an absorption spectrum", "report": ["Optical spectrum by independent particles, in VASP with r²SCAN, on the structure that r²SCAN relaxed in our DFT code, without excitons, local fields, phonons or spin–orbit coupling. It takes from our DFT code what the highest bands add to ε₁. VASP's own direct gap at our DFT code's k-point is 5.63 eV, against 5.63 in our DFT code. VASP's spectrum is moved to the first run's gaps in HSE06, which weren't repeated here.", "It gives: Kane energy of the transition across the least direct gap, 0.00 eV; photon energy at which absorption reaches 1 per μm, 7.38 eV; height of the onset of absorption above the band gap, 0.09 eV; absorption coefficient at 589 nm, 0.00 per μm; spread of the onset of absorption between polarisations, 0.00 eV; refractive index at 589 nm, 1.51; birefringence at 589 nm, 0.000; electronic permittivity by independent particles, 2.23; Abbe number, 59.6; long-wave birefringence by independent particles, 0.000; limiting solar efficiency of a film 500 nm thick, 0.0%."]}], "notes_on_the_results": {"notes": ["Every transition is moved up by 1.67 eV, which makes the least direct gap 7.30 eV, as in HSE06. That is also its band gap, to within 0.02 eV.", "The transition across r²SCAN's least direct gap, at Γ, is forbidden or nearly so: its Kane energy 2|p|²/m is under 0.01 eV. The first transition at that point whose mean Kane energy is 1 eV or more lies 0.26 eV higher.", "Up to 14 eV, the mean ε₂, smoothed by 0.1 eV, has peaks of 5.0 at 8.1 eV, 1.8 at 8.8 eV, 5.7 at 10.6 eV and 2.5 at 11.6 eV.", "The remaining notes are on the crystal's structure and ground state.", "The crystal lies 30 meV per atom above another structure of this formula, a measured one (COD 2310962) in space group P-3m1."]}, "run_times": {"this_property": ["Our DFT code, HSE06 single point (9 atoms, 4×4×4 k-mesh): 7 s on 16 vCPUs (AMD EPYC).", "Our DFT code, r²SCAN single point with independent-particle optics (9 atoms, 5×5×5 k-mesh, 73 bands, k·p interpolation between the k-points): 15 s on 4 vCPUs (AMD EPYC).", "Our DFT code, r²SCAN single point with independent-particle optics (9 atoms, 5×5×5 k-mesh, 1 k-point for the optics, 26 empty bands): 5 s on 4 vCPUs (AMD EPYC).", "Together these used 3.2 vCPU-minutes."]}}